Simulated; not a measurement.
{"fragment": "H2", "formula": "H2", "face": "IrAl(110)", "about": "Part of a network of reactions for the thermal atomic layer deposition of IrAl on itself. The slab was cut from the crystal at rev-vdW-DF2's lattice (a = 3.006 Å), and is 6.5 Å thick, with its lowest 50% of atoms held and Al and Ir outermost. In rev-vdW-DF2 it had the lowest surface energy, by only 1 to 3%, of 8 endings of 5 low-index faces that aren't polar, each in its smallest cell, at chemical potentials midway between those of the film's equilibria with its two neighbouring solids. In rev-vdW-DF2's tests of this slab with Cl, CO and an adatom, a finer k-mesh than the energies' moved an energy of adsorption by up to 0.04 eV (2.2%), a wider cell (where the site was the same) by 0.02 eV (1.0%), and more held layers by 0.08 eV (4.1%), where the percentages are of those energies' mean size.", "method": "Plane-wave PAW DFT. rev-vdW-DF2 made the structures and vibrations, from starts that learned potentials proposed, and r²SCAN+rVV10, optB88-vdW and RPBE are single points on those structures. optB88-vdW is close kin to rev-vdW-DF2, so their agreement shows little, and RPBE has no dispersion, so it binds large fragments too weakly. A star marks what is adsorbed. Each fragment is alone in its cell on a clean face, where a film that grows is crowded and rough. Energies are electronic, with no zero-point energy unless they say so. The slab is Al32Ir32, with its lowest 32 atoms held, in a cell of 1.02 nm² by 22.5 Å, with a dipole correction. Its k-mesh is 2×2 shifted for structures and 3×3 for energies, which are extrapolated from a Gaussian smearing of 0.2 eV. Each energy had a search for lower electronic states. rev-vdW-DF2's also tested for a magnet, and the other methods have spin only where it found one. Free molecules and solids were relaxed in rev-vdW-DF2 too, in cells and meshes of their own, and each method has one cutoff for them and the slab. Atoms count as bonded within 1.22 times the sum of their covalent radii plus 0.1 Å, and hollows of different stacking aren't told apart. Wavenumbers are with the slab held still, so by the reduced mass the stretch of a bond to one of its atoms is too low, by up to about half where that atom is much the lighter.", "search": "The learned potential PET-MAD relaxed 40 starts, which were made by bringing the free molecule down onto the face, so a form that lies behind a barrier isn't among them. It then tried 16 changes to the lowest. Another learned potential relaxed 48 more starts. DFT relaxed 5 of the proposed structures.", "known_errors": ["Against 9 binding energies of H, O and small molecules on Ru, Rh and Ir, derived from measurements, the mean absolute error was 0.33 eV (29% of the mean size) in rev-vdW-DF2, 0.49 (43%) in r²SCAN+rVV10, 0.33 (29%) in optB88-vdW and 0.29 (25%) in RPBE. In rev-vdW-DF2, all of them were too strong. RPBE's error is mostly that of NH₃ and two alkanes, which it binds too weakly or not at all. In rev-vdW-DF2, 7 differences between them of over 0.2 eV (0.61 on average) were 25% off, and 100% had the right sign. So rev-vdW-DF2 missed our pass mark (0.2 eV and 25%, with differences under 50% off and 85% right in sign). Trends between faces are barely tested. No measured case had a halogen, a precursor or a large ligand, or was on Mo or a compound.", "A random 75 early fragments were searched again, about three times as hard and from another seed. In rev-vdW-DF2 that found a state over 0.1 eV lower (3% of a mean formation energy) in 6 of them, by at most 0.8 eV. The larger ones among them had had about 50 to 65 starts on PET-MAD, where later ones have 112."], "first_starts_that_became_something_else_on_PET-MAD": {"2 H*": 17}, "adsorption_energy_eV": {"reaction": "H2(g) → H2*", "rev-vdW-DF2": -0.04, "r²SCAN+rVV10": -0.04, "optB88-vdW": -0.06, "RPBE": 0.01, "range": "0.07 eV, of values near zero (0.02 eV without RPBE)", "signs": "too near zero to tell"}, "desorption": {"about": "Whole, by detailed balance with an ideal gas, assuming that every collision sticks with no barrier, on 15 sites a nm². It may react sooner. The adsorbate's atoms vibrate harmonically on a rigid slab, with imaginary modes and those under 50 cm⁻¹ raised to that, which understates the entropy of what is loosely bound.", "°C": [200, 300, 400], "rev-vdW-DF2_zero_point_change_on_adsorbing_eV": 0.03, "free_energy_of_adsorption_at_10_Pa_eV": {"optB88-vdW": [0.64, 0.77, 0.9]}, "log10_rate_constant_per_s": {"optB88-vdW": [11.5, 11.5, 11.4]}, "unbound_at_this_structure_or_too_weakly_bound_for_a_rate_in": ["rev-vdW-DF2", "r²SCAN+rVV10", "RPBE"]}, "in_rev-vdW-DF2": {"bonded": "no bond to the slab", "bonds_to_the_slab_Å": "none, and the nearest contact is 3.47 Å", "own_bonds_Å": {"H1–H2": 0.75}, "bader_charge_e": -0.01, "bader_charges_e": {"H1": -0.01, "H2": -0.01}, "work_function_eV": {"clean": 5.22, "with_it": 5.21}, "largest_move_of_a_slab_atom_Å": 0.0, "wavenumbers_cm-1": "79i 64 103 150 186 4267", "structure_Å": "H1 0.00 0.00 3.22; H2 0.01 0.00 3.97"}, "run_times": ["a search for a fragment's poses with the learned potential PET-MAD (66 atoms): 129 s on 16 vCPUs (AMD EPYC).", "relaxations with a learned potential, and not DFT (66 atoms): 3 s on one shared H100.", "rev-vdW-DF2 relaxation of a slab, 7 runs (64 to 66 atoms): 18 to 320 s each on 16 vCPUs (AMD EPYC, Intel Xeon).", "rev-vdW-DF2 single point on a slab, with a search for lower electronic states, 3 runs (64 to 66 atoms): 18 to 173 s each on 16 vCPUs (AMD EPYC).", "r²SCAN+rVV10 single point on a slab, with a search for lower electronic states, 2 runs (64 to 66 atoms): 67 to 102 s each on 16 vCPUs (AMD EPYC).", "optB88-vdW single point on a slab, with a search for lower electronic states, 2 runs (64 to 66 atoms): 24 s each on 16 vCPUs (AMD EPYC).", "RPBE single point on a slab, with a search for lower electronic states, 2 runs (64 to 66 atoms): 18 to 21 s each on 16 vCPUs (AMD EPYC).", "rev-vdW-DF2 force constants of an adsorbate by finite differences in the DFT code (66 atoms): 247 s on 16 vCPUs (Intel Xeon)."]}